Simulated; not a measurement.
{"film": "amorphous SiOCN with 11% H", "guest": "Ru", "method": "Plane-wave PAW DFT in our DFT code, at Γ, in fixed periodic cells with one added atom of the guest. Many starts were proposed by a learned potential, and r²SCAN found every structure here, with a cutoff of 330 eV, coarse grids and a held total spin. Energies are single points at those structures, with a free spin and the program's search for lower electronic states, in r²SCAN, r²SCAN+rVV10 and PBEsol at 570 eV, and in HSE06 and DD-PBE0 at 510 eV. (The cutoffs are smooth, and the program's warnings quote their upper ends, 10% higher.) Another method may prefer another site, spin or path than r²SCAN's. DD-PBE0 is PBE0 with 1/ε∞ of exact exchange, here 0.36. A full shell with a wide gap was tested for a magnetic state only in r²SCAN. There is no spin–orbit coupling, and no thermal or zero-point term. A cell's highest filled and lowest empty Kohn–Sham levels are given where they lie at the guest, shifted for its images, which can put them outside the gap.", "cells": "The film is modelled by 5 periodic cells, with no surface, which were chosen from 12 for a low energy and a wide gap. Each was built from chosen groups, with no dangling bond, by Wooten, Winer and Weaire's bond switching on our own rough springs, at a chosen 2.25 g/cm³, so its chemistry is assumed, and a deposited film has more defects. The learned potential PET-MAD-S 1.6 then relaxed each, with or without a brief anneal, and kept whichever of 40 or more local disturbances lowered it, and r²SCAN+rVV10 relaxed it to zero stress. This record uses 3 of them.", "check_against_measurements": "We found no measured energy of solution or charge level to check these against. Ten ions' bonds in silica, two silicate glasses and As₂Se₃ were a mean of 3.7% from those in X-ray absorption, and mostly too long, which missed our mark of 3%. The measured ions have compensating charges nearby, which these lack, and six are in a glass of another composition.", "known_errors": "Cells scatter by a median 0.14 eV, and in 10 trials another seed's first search moved the stablest energy by a mean of 0.15 eV (each about 6% of a typical one), and at worst by 0.65 eV. In cells four times as large, 9 energies at charge +1 moved by a mean of 0.02 eV (about 1%), 16 at +2 by 0.10 eV (2%), and 10 at higher charges by 0.25 eV (5%), and at worst by 0.53 eV. About a tenth of charged sites have a potential that is centred away from the guest, and can be further off. VASP's r²SCAN, at the same structures, differed from 21 energies of solution by a mean of 0.04 eV (1.5%). A search twice as hard found a site over 0.1 eV lower for 16 of 81 charges, and ended that much higher for 3. Real films have rarer and deeper sites, and other defects, than a few small cells do, and their density may differ.", "film_alone": {"atoms_in_a_cell": {"Si": 40, "O": 40, "N": 18, "C": 10, "H": 14}, "density_g_per_cm3": 2.35, "r²SCAN_permittivity_at_Γ_as_a_median_of_three_cells": {"static": 4.79, "optical": 2.75}, "gap_at_Γ_eV": {"r²SCAN": 4.75, "r²SCAN+rVV10": 4.66, "PBEsol": 4.15, "HSE06": 5.63, "DD-PBE0": 7.36}}, "definitions": "An energy of solution is that of moving one atom from its own crystal (hcp Ru, relaxed in each semilocal method on a dense mesh), or from the vacuum, to the lowest site found in a cell. Any electrons go to or from the middle of that method's gap. A real contact sets another Fermi level, and each eV higher adds the charge × 1 eV, so a negative energy needn't mean that the metal dissolves. A charge is the whole cell's, and needn't be the guest's oxidation state. Its images are corrected by Kumagai and Oba's scheme. Charges from −1 to +3 were tried. A learned potential relaxed over 100 starts in a cell, in its voids and its bonds, and at each charge r²SCAN relaxed the lowest few and some others. In cell 3 r²SCAN also started from low sites found there for Pt. In cell 1 r²SCAN also started from low sites found there for Cr. The guest replaces no atom, so a slow reaction with the film could end lower. A charge has values only if r²SCAN leaves no loose electron, hole or spin in the film in at least half of the cells, though the film's own bonds may take up or give a pair of electrons. A level under 0 or over the gap lies in a band. Two of the film's atoms count as bonded up to 0.33 Å over their covalent radii's sum, unless both are Si, Ge, B or P and they share two or more N, O or C neighbours. A bond is listed as broken or made only if their distance also changes by over 0.5 Å, and a metal's contacts with metals, Si or Ge aren't listed.", "stablest_charge_at_mid-gap": {"r²SCAN": "0", "r²SCAN+rVV10": "0", "PBEsol": "0", "HSE06": "0", "DD-PBE0": "0"}, "references'_moments_μB": {"the_free_atom": 4.0}, "mean_charge_levels_over_the_valence_edge_eV": {"r²SCAN": {"+3/+2": -0.81, "+2/+1": 0.28, "+1/0": 1.2, "0/−1": 2.79}, "r²SCAN+rVV10": {"+3/+2": -0.81, "+2/+1": 0.3, "+1/0": 1.2, "0/−1": 2.78}, "PBEsol": {"+3/+2": -0.49, "+2/+1": -0.04, "+1/0": 0.83, "0/−1": 2.54}, "HSE06": {"+3/+2": -0.36, "+2/+1": 1.13, "+1/0": 1.9, "0/−1": 3.52}, "DD-PBE0": {"+3/+2": 0.32, "+2/+1": 2.29, "+1/0": 2.94, "0/−1": 4.52}}, "methods_agree_on": {"the_stablest_charge": true, "the_sign_from_its_crystal": true, "the_sign_from_the_free_atom": true}, "by_charge": {"−1": {"mean_from_its_crystal_eV": {"r²SCAN": 3.37, "r²SCAN+rVV10": 3.43, "PBEsol": 3.8}, "mean_from_the_free_atom_eV": {"r²SCAN": -2.9, "r²SCAN+rVV10": -3.24, "PBEsol": -3.97, "HSE06": -1.94, "DD-PBE0": -1.47}, "r²SCAN_lowest_sites": {"cell 1": {"from_its_crystal_eV": 3.83, "charge_correction_in_that_eV": 0.33, "film's_bonds_changed": {"broken": {"Si–C": 1, "N–H": 1}}, "neighbours_Å": "H 1.55, C 2.04, Si 2.27, O 2.38, N 2.46", "guest's_Bader_charge_e": 0.17, "cell's_moment_μB": 1.0, "guest's_Hirshfeld_moment_μB": 0.89, "highest_filled_level": {"over_the_film's_valence_edge_eV": 2.41, "share_on_the_guest": 0.73}, "lowest_empty_level": {"over_the_film's_valence_edge_eV": 3.8, "share_on_the_guest": 0.71}}, "cell 2": {"charge_correction_in_that_eV": 0.35, "film's_bonds_changed": {"broken": {"Si–C": 2}}, "neighbours_Å": "C 2.04, C 2.17, Si 2.20, Si 2.27, Si 2.30, N 2.38", "guest's_Bader_charge_e": -0.8, "cell's_moment_μB": 1.0, "guest's_Hirshfeld_moment_μB": 0.5, "highest_filled_level": {"over_the_film's_valence_edge_eV": 2.55, "share_on_the_guest": 0.41}, "lowest_empty_level": {"over_the_film's_valence_edge_eV": 3.86, "share_on_the_guest": 0.43}}, "cell 3": {"charge_correction_in_that_eV": 0.34, "film's_bonds_changed": {"broken": {"Si–C": 1}}, "guest's_Bader_charge_e": 0.02, "cell's_moment_μB": 1.0, "guest's_Hirshfeld_moment_μB": 1.01, "highest_filled_level": {"over_the_film's_valence_edge_eV": 3.04, "share_on_the_guest": 0.82}, "lowest_empty_level": {"over_the_film's_valence_edge_eV": 4.5, "share_on_the_guest": 0.78}}}}, "0": {"mean_from_its_crystal_eV": {"r²SCAN+rVV10": 2.99, "PBEsol": 3.33}, "mean_from_the_free_atom_eV": {"r²SCAN+rVV10": -3.68, "PBEsol": -4.44, "HSE06": -2.65, "DD-PBE0": -2.31}, "r²SCAN_lowest_sites": {"cell 1": {"film's_bonds_changed": {"broken": {"Si–C": 1}}, "neighbours_Å": "C 2.09, Si 2.26, N 2.45, O 2.62, O 2.69", "guest's_Bader_charge_e": 0.04, "cell's_moment_μB": 2.0, "guest's_Hirshfeld_moment_μB": 1.81, "highest_filled_level": {"over_the_film's_valence_edge_eV": 1.85, "share_on_the_guest": 0.8}, "lowest_empty_level": {"over_the_film's_valence_edge_eV": 3.55, "share_on_the_guest": 0.79}}, "cell 2": {"film's_bonds_changed": {"broken": {"Si–C": 2}}, "neighbours_Å": "C 1.97, C 2.17, Si 2.21, Si 2.34, Si 2.34, N 2.40, O 2.45", "guest's_Bader_charge_e": -0.45, "cell's_moment_μB": 0, "highest_filled_level": {"over_the_film's_valence_edge_eV": 0.8, "share_on_the_guest": 0.51}, "lowest_empty_level": {"over_the_film's_valence_edge_eV": 2.49, "share_on_the_guest": 0.4}}}}, "+1": {"mean_from_its_crystal_eV": {"r²SCAN": 4.12, "r²SCAN+rVV10": 4.12, "PBEsol": 4.58}, "mean_from_the_free_atom_eV": {"r²SCAN": -2.15, "r²SCAN+rVV10": -2.55, "PBEsol": -3.19, "HSE06": -1.73, "DD-PBE0": -1.57}, "r²SCAN_lowest_sites": {"cell 1": {"from_its_crystal_eV": 4.75, "charge_correction_in_that_eV": 0.33, "film's_bonds_changed": {"broken": {"Si–C": 1}}, "neighbours_Å": "C 2.07, Si 2.28, O 2.28, N 2.49", "guest's_Bader_charge_e": 0.34, "cell's_moment_μB": 3.0, "guest's_Hirshfeld_moment_μB": 2.45, "highest_filled_level": {"over_the_film's_valence_edge_eV": -0.18, "share_on_the_guest": 0.46}, "lowest_empty_level": {"over_the_film's_valence_edge_eV": 1.2, "share_on_the_guest": 0.76}}, "cell 2": {"charge_correction_in_that_eV": 0.27, "film's_bonds_changed": {"broken": {"Si–C": 2}}, "neighbours_Å": "C 2.02, C 2.15, Si 2.26, O 2.26, N 2.29, Si 2.40, Si 2.50", "guest's_Bader_charge_e": 0.01, "cell's_moment_μB": 1.0, "guest's_Hirshfeld_moment_μB": 0.66, "highest_filled_level": {"over_the_film's_valence_edge_eV": -0.29, "share_on_the_guest": 0.47}, "lowest_empty_level": {"over_the_film's_valence_edge_eV": 0.99, "share_on_the_guest": 0.57}}, "cell 3": {"charge_correction_in_that_eV": 0.32, "film's_bonds_changed": {"broken": {"Si–C": 1}}, "neighbours_Å": "C 2.13, O 2.16, N 2.23, Si 2.25", "guest's_Bader_charge_e": 0.29, "cell's_moment_μB": 1.0, "guest's_Hirshfeld_moment_μB": 0.98, "highest_filled_level": {"over_the_film's_valence_edge_eV": 0.18, "share_on_the_guest": 0.82}, "lowest_empty_level": {"over_the_film's_valence_edge_eV": 1.62, "share_on_the_guest": 0.81}}}}, "+2": {"mean_from_its_crystal_eV": {"r²SCAN": 6.22, "r²SCAN+rVV10": 6.15, "PBEsol": 6.69}, "mean_from_the_free_atom_eV": {"r²SCAN": -0.06, "r²SCAN+rVV10": -0.52, "PBEsol": -1.07, "HSE06": -0.04, "DD-PBE0": -0.18}, "r²SCAN_lowest_sites": {"cell 1": {"from_its_crystal_eV": 6.8, "charge_correction_in_that_eV": 1.32, "film's_bonds_changed": {"broken": {"Si–O": 2, "Si–N": 1}, "made": {"Si–O": 2, "Si–N": 1}}, "neighbours_Å": "O 2.08, O 2.35, O 2.49, O 2.51, O 2.58", "guest's_Bader_charge_e": 1.39, "cell's_moment_μB": 4.0, "guest's_Hirshfeld_moment_μB": 3.46, "lowest_empty_level": {"over_the_film's_valence_edge_eV": -0.21, "share_on_the_guest": 0.85}}, "cell 3": {"charge_correction_in_that_eV": 1.1, "film's_bonds_changed": {"broken": {"Si–C": 1}, "made": {"Si–N": 1}}, "neighbours_Å": "O 2.11, O 2.19, C 2.22, N 2.40, O 2.60", "guest's_Bader_charge_e": 0.93, "cell's_moment_μB": 2.0, "guest's_Hirshfeld_moment_μB": 1.78, "highest_filled_level": {"over_the_film's_valence_edge_eV": -0.4, "share_on_the_guest": 0.66}, "lowest_empty_level": {"over_the_film's_valence_edge_eV": 0.68, "share_on_the_guest": 0.81}}}}, "+3": {"mean_from_its_crystal_eV": {"r²SCAN": 9.4, "r²SCAN+rVV10": 9.28, "PBEsol": 9.26}, "mean_from_the_free_atom_eV": {"r²SCAN": 3.13, "r²SCAN+rVV10": 2.61, "PBEsol": 1.5, "HSE06": 3.13, "DD-PBE0": 3.19}, "r²SCAN_lowest_sites": {"cell 1": {"from_its_crystal_eV": 10.39, "charge_correction_in_that_eV": 2.82, "film's_bonds_changed": "none", "neighbours_Å": "O 2.07, N 2.08, O 2.11, O 2.11, N 2.13", "guest's_Bader_charge_e": 1.4, "cell's_moment_μB": 1.0, "guest's_Hirshfeld_moment_μB": 0.82, "lowest_empty_level": {"over_the_film's_valence_edge_eV": -1.45, "share_on_the_guest": 0.72}, "atoms_within_3.6_Å_of_the_guest_xyz": "O 1.91 -0.51 0.63; N 0.62 -1.49 -1.32; O -1.84 0.53 -0.89; O 0.37 0.90 1.87; N -1.41 -1.27 0.97; H 0.09 -2.36 -1.18; H -1.45 -2.17 0.48; Si -2.71 -0.18 0.36; Si 1.66 -0.21 2.30; Si 2.30 -1.68 -0.56; Si 0.24 -1.09 -3.08; Si -1.21 -1.53 2.89; Si -0.69 1.24 3.20; N -3.04 1.07 1.43; C 0.64 -1.49 3.17"}, "cell 2": {"charge_correction_in_that_eV": 2.78, "film's_bonds_changed": {"broken": {"Si–C": 1}, "made": {"Si–O": 1}}, "neighbours_Å": "N 2.07, O 2.09, O 2.12, N 2.13, C 2.14, H 2.18", "guest's_Bader_charge_e": 1.02, "cell's_moment_μB": 1.0, "guest's_Hirshfeld_moment_μB": 0.76, "lowest_empty_level": {"over_the_film's_valence_edge_eV": -1.24, "share_on_the_guest": 0.65}}, "cell 3": {"charge_correction_in_that_eV": 2.45, "film's_bonds_changed": {"broken": {"Si–C": 2}, "made": {"Si–N": 2}}, "guest's_Bader_charge_e": 0.43, "cell's_moment_μB": 1.0, "guest's_Hirshfeld_moment_μB": 0.94, "highest_filled_level": {"over_the_film's_valence_edge_eV": -1.83, "share_on_the_guest": 0.66}, "lowest_empty_level": {"over_the_film's_valence_edge_eV": -0.39, "share_on_the_guest": 0.69}, "atoms_within_3.6_Å_of_the_guest_xyz": "C -1.24 1.17 0.65; C 1.84 -0.33 0.92; Si 0.86 2.10 0.22; O -0.61 -2.26 0.39; H 2.05 -1.29 0.41; H 1.64 -0.53 1.98; O -1.64 0.73 -1.94; Si -2.48 1.44 -0.75; H 0.93 0.44 -2.90; O 0.10 2.92 -0.98; Si -1.74 -2.36 1.54; Si -1.73 1.59 2.42; Si 3.29 0.85 0.66; N -0.75 -2.57 -2.28; C 0.89 2.85 1.97; O -0.57 0.99 3.40; Si -0.59 -3.45 -0.84"}}}}, "doubts": ["Some of these results are doubtful; see the notes after them."], "notes_on_the_results": {"doubts": ["At charge 0, the cells' sites rank quite differently in PBEsol than in r²SCAN, so the mean there is probably too high, and its levels unsure.", "At charge +1, the cells' sites rank quite differently in PBEsol and DD-PBE0 than in r²SCAN, so the mean there is probably too high, and its levels unsure.", "At charge +2 in cell 1, the film ends 0.07 eV lower in r²SCAN once the guest is taken out again, and that gain isn't counted.", "At charge +2 in cell 3, the program questions the state or energy in PBEsol (changed_orbitals).", "At charge +2, the cells' sites rank quite differently in PBEsol than in r²SCAN, so the mean there is probably too high, and its levels unsure."]}, "run_times": ["the guest's starting places, by geometry alone, 3 runs: 17 to 18 s each on 4 vCPUs (Intel Xeon).", "relaxations with a learned potential, and not DFT, 30 runs (123 atoms): 4 to 30 s each on one shared H100.", "relaxations at each charge, in r²SCAN at the searches' cutoff, in our DFT code, 3 runs (123 atoms): 304 to 391 s each on one H200.", "relaxations at each charge, in r²SCAN at the searches' cutoff, in our DFT code, 10 runs (123 atoms): 198 to 1,732 s each on 4 vCPUs (AMD EPYC 9755).", "relaxations of the film with the guest taken out, in r²SCAN at the searches' cutoff, in our DFT code, 4 runs (122 atoms): 143 to 574 s each on 4 vCPUs (AMD EPYC, AMD EPYC 9755).", "single points in r²SCAN, with the search for lower states, in our DFT code, 4 runs (122 atoms): 65 to 148 s each on 8 vCPUs (AMD EPYC, AMD EPYC 9755, Intel Xeon).", "single points in r²SCAN, then r²SCAN+rVV10, then PBEsol, with the search for lower states, in our DFT code, 18 runs (122 to 123 atoms): 45 to 391 s each on 8 vCPUs (AMD EPYC, AMD EPYC 9755, Intel Xeon).", "single points in HSE06, then DD-PBE0, with the search for lower states, in our DFT code, 17 runs (122 to 123 atoms): 16 to 53 s each on one H200.", "single points in HSE06, then DD-PBE0, with the search for lower states, in our DFT code (123 atoms): 44 s on one H100.", "the free atom in r²SCAN, in our DFT code (1 atoms): 29 s on 8 vCPUs (AMD EPYC).", "the free atom in r²SCAN+rVV10, in our DFT code (1 atoms): 34 s on 8 vCPUs (AMD EPYC).", "the free atom in PBEsol, in our DFT code (1 atoms): 9 s on 8 vCPUs (AMD EPYC).", "the free atom in HSE06, in our DFT code (1 atoms): 70 s on 8 vCPUs (AMD EPYC).", "the free atom in DD-PBE0, in our DFT code (1 atoms): 121 s on 8 vCPUs (AMD EPYC).", "the guest's own crystal, relaxed in r²SCAN, in our DFT code (2 atoms): 16 s on 8 vCPUs (AMD EPYC).", "the guest's own crystal, relaxed in r²SCAN+rVV10, in our DFT code (2 atoms): 17 s on 8 vCPUs (AMD EPYC).", "the guest's own crystal, relaxed in PBEsol, in our DFT code (2 atoms): 9 s on 8 vCPUs (AMD EPYC)."]}